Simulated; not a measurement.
{"step": "TiCpCl3* → Ti(cyclo[CCHCHCHCH])Cl3* + H*", "covered_by": "(Cp)*, 6 in the cell, or 3.3 a nm²", "abbreviations": {"Cp": "cyclopentadienyl, C5H5"}, "face": "C54-TiSi₂(111)", "about": "Part of a network of reactions for the thermal atomic layer deposition of TiSi2 on itself. The slab was cut from the crystal at rev-vdW-DF2's lattice (a = 4.805, b = 8.267, c = 8.541 Å), and is 6.9 Å thick, with its lowest 42% of atoms held and Si outermost. In rev-vdW-DF2 it had the lowest surface energy of 26 endings of 9 low-index faces that aren't polar, each in its smallest cell, at chemical potentials midway between those of the film's equilibria with its two neighbouring solids. In rev-vdW-DF2's tests of this slab with Cl, CO and an adatom, a finer k-mesh than the energies' moved an energy of adsorption by up to 0.01 eV (1.1%), a wider cell (where the site was the same) by 0.006 eV (0.5%), and more held layers by 0.04 eV (3.5%), where the percentages are of those energies' mean size. The film is taken to be this form of the crystal, though it may grow in another, or be amorphous.", "method": "Plane-wave PAW DFT in our DFT code. rev-vdW-DF2 made the structures and vibrations, from starts that learned potentials proposed, and r²SCAN+rVV10, optB88-vdW and RPBE are single points on those structures. optB88-vdW is close kin to rev-vdW-DF2, so their agreement shows little. RPBE has no dispersion, so it binds large fragments too weakly, to the slab and to each other. A star marks what is adsorbed. Energies are electronic, with no zero-point energy unless they say so. PET-MAD ran with D3 dispersion. The slab is Ti32Si64, with its lowest 40 atoms held, in a cell of 1.82 nm² by 25 Å, with a dipole correction. Its k-mesh is 2×2 shifted for structures and 2×2 shifted for energies, which are extrapolated from a Gaussian smearing of 0.2 eV. Each energy had a search for lower electronic states. rev-vdW-DF2's also tested for a magnet, and the other methods have spin only where it found one. In a bond or a structure the slab's atoms are marked (s) and the layer's (l), and z is from the slab's highest atom under the layer alone. Atoms count as bonded within 1.22 times the sum of their covalent radii plus 0.1 Å, and hollows of different stacking aren't told apart. Wavenumbers are with the slab held still, so by the reduced mass the stretch of a bond to one of its atoms is too low, by up to about half where that atom is much the lighter. The layer is held still too, so the stretch of a heavy atom's bond to one of its light atoms can be several times too low. The layer's copies are spectators, and whatever the equation names is added to them. Every structure has that same count, which stay whole on the slab but are arranged anew, and its energy is taken against the layer alone, as its own search arranged it, which needn't be the lowest way. What is added can squeeze the spectators into the rest of a small cell, which can cost more than on a wide face at this coverage. Only a metal atom that is added, bare or in a complex, may bond to spectators, and not if one of its ligands is their like. Any other bond to one counts as another species, and so as another step. Whether such a layer would form, or last at a process's temperature, isn't tested here. Each reactant and product is at its lowest found, in a cell of its own with the whole layer. But TiCpCl3* was sought by landing the free molecule, so a lower form may lie behind a barrier. A path may pass through such a form, and the values still count from the given one.", "the_layer_alone_in_rev-vdW-DF2": {"copies_by_their_bonds": {"C to 1 Si": 5, "C to 1 Si and 1 Ti; H to 1 Ti": 1}}, "search": "The learned potential PET-MAD began 18 scans and 40 guesses with the bonds half made, tried tops in 160 further arrangements of the spectators, and refined the lowest. DFT tried 3 of its lowest paths, and a lower one may exist. Moves between sites, of the spectators too, are taken to be faster than the step.", "known_errors": ["Against 15 barriers of small molecules on Ru, Rh, Ir and NiAl, derived from measurements (three are those of functionals that match molecular beams, one of them RPBE), the mean absolute error was 0.41 eV (46% of the mean size) in rev-vdW-DF2, 0.50 (55%) in r²SCAN+rVV10, 0.35 (39%) in optB88-vdW and 0.16 (18%) in RPBE. On average rev-vdW-DF2 put the 7 from the gas 0.56 eV (77%) too low, the 5 splittings on the surface 0.29 eV (31%) too low and the 3 recombinations 0.28 eV (22%) too high. In rev-vdW-DF2, 29 differences between them of over 0.2 eV (0.87 on average) were 58% off, and 86% had the right sign. So rev-vdW-DF2 missed our pass mark (0.2 eV and 25%, with differences under 50% off and 85% right in sign). RPBE met it. Trends between faces are barely tested. No measured case had a halogen, a precursor or a large ligand, or was on Mo or a silicide.", "In all 26 whole reactions that were checked against tabulated enthalpies (of metal halides, carbonyls and RuO₄), all four methods put the way from the gaseous precursor to the film too far uphill, by a mean 1.6 to 1.9 eV a molecule (47% to 57% of the mean size). Their spread doesn't show this error, and how it's shared among the steps is unknown.", "That check is of clean faces. Among spectators only two values were checked, water's binding among O on Ru and CO's barrier to burning among O on Rh (with 0.44 of a layer, against the measured 0.5), and the mean absolute error was 0.18 eV (20% of the mean size) in rev-vdW-DF2, 0.33 (37%) in r²SCAN+rVV10, 0.18 (21%) in optB88-vdW and 0.27 (30%) in RPBE. These are too few for a pass.", "A lower arrangement may exist. A fragment that is no step's reactant has seldom had such a start.", "Of 161 random states and tops on covered faces, a search twice as long from another seed found one lower by over 0.1 eV for 29 (18%), by 1.12 eV at most, and only a higher one for 25. It found one for 1 of the 2 that had none.", "In 14 random cases with no spin in the narrower cells, VASP's r²SCAN+rVV10 gave the saddles' heights over their two ends within 0.008 eV of this program's on average (1.0% of their mean size), and 0.04 eV at worst."], "outcome": "The top is a saddle that was converged on DFT's forces, with a negative curvature along its mode. DFT relaxations from its two sides gave the structures before and after it. Those could stop at 0.05 eV/Å, so either may be a shelf and no true minimum.", "top_above_the_reactants_eV": {"covered": {"rev-vdW-DF2": 1.74, "r²SCAN+rVV10": 1.79, "optB88-vdW": 1.8, "RPBE": 2.57, "range": "0.83 eV, 42% of their mean size (0.06 eV without RPBE)"}, "clean": {"rev-vdW-DF2": 0.96, "r²SCAN+rVV10": 1.02, "optB88-vdW": 1.05, "RPBE": 1.36}}, "top_above_the_free_molecule_eV": {"covered": {"rev-vdW-DF2": 1.09, "r²SCAN+rVV10": 1.13, "optB88-vdW": 0.95, "RPBE": 3.38, "range": "2.43 eV, 148% of their mean size (0.18 eV without RPBE)", "signs": "agree"}, "clean": {"rev-vdW-DF2": 0.36, "r²SCAN+rVV10": 0.43, "optB88-vdW": 0.33, "RPBE": 1.73}}, "rates": {"about": "By transition-state theory, at kT/h over the highest in free energy of the top and the two sides, with no tunnelling, diffusion or count of equivalent paths. Where two fragments meet, a constant is per site, and is to be multiplied by both coverages. The adsorbate's atoms vibrate harmonically on a rigid slab, with imaginary modes and those under 50 cm⁻¹ raised to that, which understates the entropy of what is loosely bound. They leave out the layer's own vibrations and the entropy of its arrangements. The products apart have no energy here, so no rise to them is counted.", "°C": [200, 300, 400], "forward": {"rev-vdW-DF2_zero_point_change_to_the_top_eV": -0.19, "rev-vdW-DF2_prefactor_over_the_top_at_300_°C_per_s": "3.4e+11", "log10_rate_constant_per_s": {"rev-vdW-DF2": [-5.0, -2.0, 0.0], "r²SCAN+rVV10": [-5.5, -2.5, -0.4], "optB88-vdW": [-5.6, -2.6, -0.4], "RPBE": [-13.8, -9.4, -6.2], "range": [8.8, 7.4, 6.2], "range_without_RPBE": [0.6, 0.6, 0.4]}}, "from_the_gas": {"about": "Of an ideal gas that is trapped at every collision, and then either leaves or takes this step, on 15 sites a nm². It assumes a free way to where the path begins, which may be a ready hole in the layer, so the real chance may be orders of magnitude lower.", "collisions_per_site_and_s_at_10_Pa": [5500.0, 5000.0, 4600.0], "log10_chance_per_collision_if_the_way_in_is_free": {"rev-vdW-DF2": [-16.0, -14.0, -12.7], "r²SCAN+rVV10": [-16.3, -14.4, -12.9], "optB88-vdW": [-14.4, -12.8, -11.6], "RPBE": [-40.4, -34.2, -29.8], "range": [26.0, 21.4, 18.2], "range_without_RPBE": [1.9, 1.6, 1.3]}}}, "in_rev-vdW-DF2": {"apart": {"TiCpCl3*": "it lies clear of the slab"}, "along_the_path": {"before": {"eV_against_the_top_on_the_structures_mesh": 0.0, "parting_C2–H3_Å": 1.25, "bonded": "C to 1 Si; Cl to 1 Ti"}, "top": {"eV_against_the_top_on_the_structures_mesh": 0.0, "parting_C2–H3_Å": 1.31, "bonded": "C to 1 Si; Cl to 1 Ti"}, "after": {"eV_against_the_top_on_the_structures_mesh": -0.84, "parting_C2–H3_Å": 2.28, "bonded": "C to 1 Si; H to 1 Si and 1 Ti; Cl to 1 Ti"}}, "at_the_top": {"bonds_to_the_slab_Å": {"C2–Si(s)": [1.93], "Cl13–Ti(s)": [2.78]}, "own_bonds_Å": {"C2–H3": 1.31, "Ti1–C4": 2.4, "C2–C4": 1.47, "Ti1–C6": 2.28, "C4–C6": 1.42, "Ti1–C8": 2.27, "C6–C8": 1.42, "Ti1–C10": 2.39, "C2–C10": 1.47, "C8–C10": 1.42, "Ti1–Cl12": 2.23, "Ti1–Cl13": 2.3, "Ti1–Cl14": 2.24}, "bader_charge_e": -1.1, "bader_charges_e": {"Ti1": 1.76, "C2": -0.62, "C4": -0.17, "C6": -0.15, "C8": -0.15, "C10": -0.17, "Cl12": -0.56, "Cl13": -0.64, "Cl14": -0.56}, "work_function_eV": {"the_layer_alone": 4.22, "with_it": 4.42}, "wavenumbers_cm-1": "301i 49 55 61 78 95 113 129 139 146 194 218 226 245 305 334 404 412 434 580 679 755 796 823 837 842 870 888 982 1024 1051 1090 1125 1136 1245 1351 1383 1388 3110 3130 3142 3150", "to_the_nearest_spectators_Å": ["H5–H(l) 2.05", "H11–H(l) 2.23", "C6–H(l) 2.37"], "structure_Å": "Ti1 0.00 0.00 3.62; C2 -1.84 -0.37 1.68; H3 -2.87 -0.69 0.93; C4 -1.31 -1.57 2.36; H5 -0.86 -2.41 1.85; C6 -1.66 -1.56 3.73; H7 -1.51 -2.37 4.44; C8 -2.22 -0.29 4.03; H9 -2.56 0.05 5.00; C10 -2.20 0.48 2.83; H11 -2.53 1.51 2.76; Cl12 1.40 -1.40 4.66; Cl13 1.05 0.60 1.66; Cl14 0.00 1.82 4.93; Si(s) -1.30 0.32 -0.04; Ti(s) 1.06 1.04 -1.08; H(l) 1.14 -2.40 1.41; H(l) -4.47 1.88 1.72; H(l) -3.83 -1.52 2.77"}}, "notes": ["Some of the clean face's values are from a cell of another width.", "In RPBE the reactant lies above the free molecule at this structure, so barriers and rates from that state mean little there."], "run_times": ["a search for a fragment's layers with the learned potential PET-MAD (216 atoms): 9,488 s on 16 vCPUs (AMD EPYC).", "anneals by molecular dynamics, and relaxations with a learned potential, and not DFT (156 atoms): 101 s on one shared H100.", "relaxations with a learned potential, and not DFT (156 atoms): 2 s on one shared H100.", "rev-vdW-DF2 relaxation of a slab in our DFT code, 4 runs (156 atoms): 371 to 689 s each on 16 vCPUs (AMD EPYC).", "rev-vdW-DF2 single point on a slab in our DFT code, with a search for lower electronic states, 3 runs (156 to 170 atoms): 65 to 286 s each on 16 vCPUs (AMD EPYC, Intel Xeon).", "a search for a fragment's poses with the learned potential PET-MAD (110 atoms): 641 s on 16 vCPUs (AMD EPYC).", "a search for a step's saddles with the learned potential PET-MAD, 2 runs (110 to 170 atoms): 1,931 to 3,385 s each on 16 vCPUs (AMD EPYC).", "a search for a fragment's poses among spectators with the learned potential PET-MAD (170 atoms): 1,022 s on 16 vCPUs (AMD EPYC).", "rev-vdW-DF2 search for a saddle and its ends in our DFT code, with the learned potential PET-MAD choosing the steps (170 atoms): 3,006 s on 16 vCPUs (Intel Xeon).", "r²SCAN+rVV10 single point on a slab in our DFT code, with a search for lower electronic states, 2 runs (156 to 170 atoms): 201 to 314 s each on 16 vCPUs (AMD EPYC, Intel Xeon).", "optB88-vdW single point on a slab in our DFT code, with a search for lower electronic states, 2 runs (156 to 170 atoms): 43 to 99 s each on 16 vCPUs (AMD EPYC, Intel Xeon).", "RPBE single point on a slab in our DFT code, with a search for lower electronic states, 2 runs (156 to 170 atoms): 39 to 90 s each on 16 vCPUs (AMD EPYC, Intel Xeon).", "rev-vdW-DF2 force constants of an adsorbate by finite differences in our DFT code, 3 runs (170 atoms): 717 to 1,924 s each on 16 vCPUs (AMD EPYC, Intel Xeon)."]}